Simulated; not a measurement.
{"formula": "PbB2O3F2", "space_group": "P31m", "property": "relaxed structure and formation energy", "method": {"name": "r²SCAN", "program": "dft", "known_error": "On oxides and halides in our tests, it missed measured formation enthalpies by 0.07 eV per atom and volumes by 1% on average. Its competing phases and elements may have used any of our builds. Put on one zero, their energies agreed within 0.13 meV per atom in nine of ten, but about one magnetic run in fifty ended in another state."}, "notes": ["A learned potential took the relaxation's first steps, and DFT finished it. No distortion of lower symmetry was looked for, except any that an order of spins or orbitals brings, so the crystal may be unstable against one.", "The values with spin–orbit coupling rest on a further run, with no atom moved. All the others leave it out. In our tests on four compounds of Pb, formation energies lay 0.12 eV per atom below measured enthalpies on average without the coupling, and 0.03 below with it.", "The hull is built from a list of measured and predicted phases of these elements, in the same method. Most of those were relaxed by a learned potential and then loosely by DFT, which in a few left the potential's cell as it was.", "Without spin–orbit coupling, which lowers free atoms of Tl, Pb, Bi and Po, the cohesive energy is too high.", "The formation energy is relative to fcc Pb, α-rhombohedral B, O₂ molecules and F₂ molecules.", "Our list of phases has no other structure of this formula, so none was compared.", "The gap in r²SCAN is typically 20 to 30% too narrow, by our tests.", "With spin–orbit coupling a gap in r²SCAN is usually too narrow, so it needn't be nearer the real one than the gap without."], "structure": {"cell": {"a": 4.527, "c": 4.716}, "sites": [["Pb", "1a", 0, 0, 0], ["B", "2b", "1/3", "2/3", 0.4364], ["O", "3c", 0.3998, 0, 0.3381], ["F", "2b", "1/3", "2/3", 0.7451]], "relaxed_in": "r²SCAN", "before_relaxation": {"source": "a calculated one from the Open Quantum Materials Database", "space_group": "P31m", "cell": {"a": 4.494, "c": 4.624}, "sites": [["Pb", "1a", 0, 0, 0], ["B", "2b", "1/3", "2/3", 0.4567], ["O", "3c", 0.3928, 0, 0.3608], ["F", "2b", "1/3", "2/3", 0.7788]]}}, "values": {"formation_energy_eV_per_atom": -2.595, "energy_above_hull_meV_per_atom": 0, "cohesive_energy_eV_per_atom": 5.78, "band_gap_eV": 5.87, "gap_is_direct": false, "least_direct_gap_eV": 6.03, "density_g_per_cm3": 6.24, "volume_Å3_per_atom": 10.46, "magnetic_order": "none", "formation_energy_with_spin_orbit_eV_per_atom": -2.551, "band_gap_with_spin_orbit_eV": 5.21, "least_direct_gap_with_spin_orbit_eV": 5.34, "dimensions_of_bonding": 3, "is_polar": true, "nearest_neighbours_Å": {"B–F": 1.46, "B–O": 1.46, "Pb–O": 2.41}, "neighbours": {"Pb": "3 O at 2.41 Å and 6 F at 2.88 Å [PbO₃ trigonal pyramid]", "B": "1 F at 1.46 Å and 3 O at 1.46 Å", "O": "2 B at 1.46 Å (127° apart) and 1 Pb at 2.41 Å", "F": "1 B at 1.46 Å and 3 Pb at 2.88 Å"}, "lowest_mixture_of_other_formulas": [{"formula": "PbB5O8F", "space_group": "Pbca", "share_of_atoms": 0.625, "formation_energy_eV_per_atom": -2.518}, {"formula": "PbBOF3", "space_group": "P2_1/c", "share_of_atoms": 0.25, "formation_energy_eV_per_atom": -2.718, "structure_is_by_analogy": true}, {"formula": "PbF2", "space_group": "Fm-3m", "share_of_atoms": 0.125, "formation_energy_eV_per_atom": -2.557, "structure_is_from": "the Materials Project"}], "energy_above_that_mixture_meV_per_atom": -22}, "notes_on_the_results": {"notes": ["Through its 3 O and 6 F, Pb shares edges with 6 Pb, and corners with 12 B. Through its 3 O and 1 F, B shares corners with 6 Pb and 3 B (B–O–B 127°).", "The strongest bonds, judged by their lengths, form layers, but the longer bonds between those, of which the shortest is Pb–F at 2.88 Å, add up to enough for the network to count as three-dimensional. They wouldn't if all were about 0.1 Å longer, so calling it three-dimensional says little about how firmly the layers hold.", "The relaxed crystal is itself among the listed phases, one from our own calculations.", "No moments survive from a start with parallel spins.", "The band gap is indirect, from a point near k = (0.67, −0.33, 0.15) to M. The least direct gap lies at a point near k = (0.44, 0, 0). Here k is in the reciprocal axes of the conventional cell."]}, "run_times": {"relaxation_and_ground_state": ["r²SCAN single point, 2 runs (8 atoms): 6 s (81 k-points) and 8 s (5×5×5 k-mesh, spin-polarised) on 4 vCPUs (AMD EPYC).", "r²SCAN relaxation, 2 runs (8 atoms): 8 s (5×5×5 k-mesh, 6 steps) and 8 s (8×8×8 k-mesh, 2 steps) on 4 vCPUs (AMD EPYC).", "r²SCAN single point with band energies, 2 runs (8 atoms, 5×5×5 k-mesh): 7 s (bands at 49 k-points) and 11 s (bands at 107 k-points) on 4 vCPUs (AMD EPYC).", "r²SCAN+SOC single point with band energies (8 atoms, 81 k-points, bands at 11 k-points): 9 s on 4 vCPUs (AMD EPYC).", "r²SCAN+SOC single point with band energies (8 atoms, 81 k-points, with a search for the band edges over many further k-points): 10 s on 16 vCPUs (AMD EPYC).", "Together these used 6.5 vCPU-minutes."]}}